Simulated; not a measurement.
{"formula": "SrFe2I8", "space_group": "C2/m", "property": "magnetic ground state among collinear orders", "method": {"name": "r²SCAN+U+rVV10 (U = 2.5 eV on Fe)", "program": "dft", "known_error": "On oxides and halides with a U in our tests, it told rightly whether a magnet has a net moment or is an antiferromagnet in 158 of 184, missed measured ordered moments by 0.3 μB on average, and gave an order to 10 of 11 that really have none. Its competing phases and elements may have used any of our builds. Put on one zero, their energies agreed within 0.13 meV per atom in nine of ten, but about one magnetic run in fifty ended in another state."}, "notes": ["The moments are spins alone, and a site's is that within a sphere whose radius is about 0.4 of its atom's shortest bond.", "A label such as I1 counts that element's sites, in the structure's order.", "The values with spin–orbit coupling rest on a further run, with no atom moved and the spins started along c. All the others leave it out.", "In our tests on five chlorides and bromides, the gap in r²SCAN with a U was up to 1.5 eV too narrow."], "caution": "Some of these results are doubtful; see the notes after them.", "structure": {"cell": {"a": 15.408, "b": 8.549, "c": 7.165, "beta": 94.79}, "sites": [["Sr", "2a", 0, 0, 0], ["Fe", "4i", 0.178, 0, 0.6293], ["I", "4i", 0.1817, 0, 0.2709], ["I", "4i", 0.3329, 0, 0.7695], ["I", "8j", 0.0938, 0.2444, 0.7308]], "relaxed_in": "r²SCAN+U+rVV10 (U = 2.5 eV on Fe)", "starting_structure": "a calculated one from the Alexandria database"}, "values": {"magnetic_order": "antiferromagnetic", "kind_of_order_is_decided_in_this_method": true, "net_moment_μB_per_formula_unit": 0.0, "site_moments_μB": {"Fe": [3.81, -3.81], "I1": [0.11, -0.11], "I2": [0.15, -0.15], "I3": [0.11, -0.11]}, "with_spin_orbit": {"sizes_of_spin_moments_μB": {"Fe": 3.79}}, "without_it_on_the_same_k_points": {"sizes_of_spin_moments_μB": {"Fe": 3.81}}, "list_of_orders": [{"order": "the ground state's order (spins opposed in all of the Fe–Fe pairs at 5.22 Å, none at 5.63 Å and none at 7.17 Å)", "energy_meV_per_magnetic_atom": -19.6}, {"order": "spins opposed in all of the Fe–Fe pairs at 5.22 Å, all at 5.63 Å and none at 7.17 Å", "energy_meV_per_magnetic_atom": -18.3}, {"order": "spins opposed in half of the Fe–Fe pairs at 5.22 Å, all at 5.63 Å and none at 7.17 Å", "energy_meV_per_magnetic_atom": -15.5}, {"order": "spins opposed in none of the Fe–Fe pairs at 5.22 Å, all at 5.63 Å and all at 7.17 Å", "energy_meV_per_magnetic_atom": -14.7}, {"order": "parallel spins", "energy_meV_per_magnetic_atom": 0}]}, "ground_state": {"method": "r²SCAN+U+rVV10", "program": "dft", "energy_above_hull_meV_per_atom": 89}, "notes_on_the_results": {"notes": ["By their coarse meshes of k-points, the list's energies can be several meV off.", "The crystal's relaxation moved far from the starting structure.", "Spins are opposed in all of the Fe–Fe pairs at 5.23 Å and in none at 5.64 Å. The spins form alternating (010) layers, 4.3 Å apart.", "This is the lowest state found from 18 collinear starts. The list's distances and energies, per Fe, are from rougher runs with fewer k-points, on the structure relaxed from parallel spins. With the two compared states relaxed and with the full k-points, this state lies 21 meV per Fe below parallel spins. The list leaves out further states, from −13.2 up."]}}